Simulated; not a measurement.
{"formula": "Ti2TeS2", "space_group": "P2_1/m", "property": "electric field gradients and quadrupole couplings", "method": {"name": "r²SCAN", "program": "dft", "known_error": "In our tests on 74 crystals, none a known magnet or with a U, 83 quadrupole couplings lay typically 10% from the measured ones, but small ones can be far off, and in four salts with nearly degenerate d orbitals Fe's Mössbauer splittings were mostly 1.6 to 3 times too large."}, "notes": ["The gradients are for atoms at rest. Vzz is the tensor's principal value of largest size. A coupling is the size of eQVzz/h, for the isotope's tabulated quadrupole moment Q (Stone, IAEA, INDC(NDS)-0833, 2021). A site's number counts its element's sites in the structure's order.", "Spin–orbit coupling is left out, which can move the gradients at and beside Te. In our tests it moved some heavy elements' by next to nothing, and Bi's in Bi₂Se₃ by over half.", "The gradients are those of the magnetic state, whose order, uneven filling of the orbitals or slight distortion can give a site a gradient or an asymmetry that the structure's symmetry forbids. Where it makes a site's atoms differ, the largest is given. An NQR line leaves out the hyperfine field of that order, which would split it.", "The remaining notes are on the crystal's structure and ground state.", "Without a U, r²SCAN can turn an insulating sulfide or selenide with moments into a metal, as r²SCAN did GaV₄S₈ in our tests, though most such metals had no gap in HSE06 either.", "r²SCAN can give a metal moments that are too large, or that the real one lacks, and can choose the wrong order."], "caution": "Some of these results are doubtful; see the notes after them.", "structure": {"cell": {"a": 6.581, "b": 3.672, "c": 9.475, "beta": 108.64}, "sites": [["Ti", "2e", 0.1302, 0.25, 0.1382], ["Ti", "2e", 0.3159, 0.25, 0.5093], ["Te", "2e", -0.0044, 0.25, 0.6681], ["S", "2e", 0.5015, 0.25, 0.3303], ["S", "2e", 0.7624, 0.25, 0.9806]], "relaxed_in": "r²SCAN", "starting_structure": "a calculated one from the Open Quantum Materials Database"}, "values": {"sites": {"Ti1": {"Vzz_1e21_V_per_m2": -3.65, "asymmetry": 0.32, "Vzz_axis": "towards a neighbouring S", "isotope": "49Ti", "quadrupole_coupling_size_MHz": 21.8, "highest_NQR_line_MHz": 4.62}, "Ti2": {"Vzz_1e21_V_per_m2": -2.39, "asymmetry": 0.08, "Vzz_axis": "at 20° to its shortest bond (to S)", "isotope": "49Ti", "quadrupole_coupling_size_MHz": 14.3, "highest_NQR_line_MHz": 3.06}, "Te": {"Vzz_1e21_V_per_m2": -8.16, "asymmetry": 1.0}, "S1": {"Vzz_1e21_V_per_m2": 1.66, "asymmetry": 0.13, "isotope": "33S", "quadrupole_coupling_size_MHz": 2.79, "highest_NQR_line_MHz": 1.4}, "S2": {"Vzz_1e21_V_per_m2": 1.62, "asymmetry": 0.45, "isotope": "33S", "quadrupole_coupling_size_MHz": 2.73, "highest_NQR_line_MHz": 1.41}}}, "ground_state": {"method": "r²SCAN", "program": "dft", "energy_above_hull_meV_per_atom": 53, "magnetic_order": "ferrimagnetic", "kind_of_order_is_decided_in_this_method": false}, "notes_on_the_results": {"notes": ["At Te, S1 and S2, a coarser mesh of k-points may change the gradient by up to a quarter, or by 0.04 × 10²¹ V/m² where it is small.", "Where the asymmetry is near 1, Vzz's sign and axis say little.", "The remaining notes are on the crystal's structure and ground state.", "The magnetic order is undecided, since the lowest states are too close to rank with confidence."]}, "run_times": {"this_property": ["r²SCAN single point with electric field gradients, 2 runs (10 atoms, spin-polarised): 74 s (840 k-points) and 2.6 min (1,848 k-points) on 16 vCPUs (AMD EPYC)."]}}